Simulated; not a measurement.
{"material": "amorphous Sc₂O₃", "defect": "Ti in place of Sc", "method": "These results are calculated by density functional theory, in the hybrid HSE06 unless a key names another functional. The film is modelled by 6 periodic cells, with no surface, which were chosen from 11 for a low energy and a wide gap. First the learned potential PET-MAD-S 1.6 quenched them from the melt at about 300 K/ps, with springs to keep hot anions from pairing. r²SCAN then aged each by keeping whichever of over 100 local disturbances lowered it, and r²SCAN+rVV10 relaxed it to zero stress. Plain r²SCAN then relaxed its atoms once more. Each site is a random Sc atom of a cell. The film only relaxes about the defect, and isn't melted or annealed with it, so an impurity that was there during growth may be bonded otherwise. Our plane-wave PAW DFT code relaxed each charge at fixed volume and spin, first in r²SCAN (500 eV) from distorted starts and from the neighbouring charges' structures, and then in HSE06 (450 eV) from the best of those, at Γ. Spin–orbit coupling and zero-point motion are left out. Charged cells have Kumagai and Oba's correction, and vertical levels that of Gake et al., both in our own code, with the film's dielectric constants from perturbation theory in r²SCAN, at Γ in one to three of its cells.", "known_error": "In our tests, mostly on vacancies, H and main-group guests in oxides and nitrides, a site's thermodynamic level in HSE06 moved by 0.05 eV in VASP at the same structures (root mean square), by 0.2 in a cell four times as large, and by 0.2 with 60% more starts, which moved a mean of six sites by 0.1. Most hardly moved, and a few by 1 eV or more. Those starts moved HSE06's vertical levels by 0.4 eV, and formation energies in both HSE06 and r²SCAN by 0.2, apart from two sites in Si₃N₄. Where we compared them, HSE06's gaps of such cells lay from about 1.5 eV under measured ones (SiO₂ and AlN) to about 1 over (Nb₂O₅), so whether a level near an edge is in a real film's gap isn't settled.", "check_against_measurements": "In HSE06, eleven vertical levels in amorphous oxides were 0.9 eV from measured absorption, photoemission and detrapping energies (root mean square), which misses our bar of 0.6, though an absorption also has the attraction that these leave out. The error in a change was 1.2 eV, against 2.1 for predicting none. HSE06's thermodynamic levels in two silicate glasses failed against redox potentials in melts: under 80% of pairs were in order, and changes were worse than predicting none. A melt compensates each charge and these cells don't, and the errors follow the defect's charge, by about 1 eV for each unit.", "definitions": "A level is the Fermi level at which two relaxed charges are equal in energy, whatever barrier lies between them. A vertical level keeps the atoms of its first charge, and has no attraction between electron and hole. Each method's edges are its own highest filled and lowest empty levels of the same cell with nothing added. They can be tail states, and they and the film's own traps can lie on the miscoordinated atoms that a fast quench leaves. U is the level at which a charge gains an electron less that at which it loses one. It is given only at sites where every carrier is on or beside the defect, and the spin on the Ti changes in both steps with no bond between anions made or broken, so its mean needn't be the difference of the mean levels. A carrier counts as spread if under about half of it lies in a sphere of 15 atoms' volume. So small a cell can't hold a shallow, hydrogen-like state. A state with no unpaired electron is spin-restricted. Each method has its own state of each charge, which is the lowest that it found, except that one with a spread carrier has to be 0.7 eV lower to count, and one with a carrier trapped elsewhere 0.5 eV. Charges that weren't tried can be lower, as the film itself can trap further carriers. A bond is any contact within 0.45 Å of the covalent radii's sum that no third atom bridges at over 80°. Formation energies have the Fermi level at the method's own valence edge, and exchange atoms with ω-Ti and hcp Sc. They leave out what the glass itself gained, where undoing the defect shows a gain. If the Ti held all the change, its formal valence would be the charge plus 3.", "charges_tried": ["+1", "0", "−1"], "sites": 6, "levels": [{"charges": "+1/0", "above_valence_edge_in_hse06_ev": {"mean": 3.69, "standard_deviation": 0.19, "sites": 6}, "below_conduction_edge_in_hse06_ev": {"mean": 1.8, "standard_deviation": 0.19, "sites": 6}, "above_valence_edge_by_site_in_hse06_ev": [3.93, 3.7, 3.81, 3.76, 3.43, 3.5], "above_valence_edge_in_r2scan_ev": {"mean": 3.16, "standard_deviation": 0.19, "sites": 6}}, {"charges": "0/−1", "above_valence_edge_in_hse06_ev": {"mean": 4.82, "standard_deviation": 0.18, "sites": 6}, "below_conduction_edge_in_hse06_ev": {"mean": 0.66, "standard_deviation": 0.23, "sites": 6}, "above_valence_edge_by_site_in_hse06_ev": [4.65, 4.98, 5.04, 4.95, 4.62, 4.7], "above_valence_edge_in_r2scan_ev": {"mean": 4.01, "standard_deviation": 0.21, "sites": 6}}], "vertical_levels": [{"from_charge": "+1", "to_charge": "0", "above_valence_edge_in_hse06_ev": {"mean": 4.9, "standard_deviation": 0.16, "sites": 6}, "below_conduction_edge_in_hse06_ev": {"mean": 0.59, "standard_deviation": 0.2, "sites": 6}, "above_valence_edge_by_site_in_hse06_ev": [5.13, 4.86, 5.0, 4.93, 4.78, 4.69]}, {"from_charge": "0", "to_charge": "+1", "above_valence_edge_in_hse06_ev": {"mean": 2.44, "standard_deviation": 0.19, "sites": 6}, "below_conduction_edge_in_hse06_ev": {"mean": 3.05, "standard_deviation": 0.21, "sites": 6}, "above_valence_edge_by_site_in_hse06_ev": [2.55, 2.49, 2.63, 2.56, 2.13, 2.28]}, {"from_charge": "0", "to_charge": "−1", "above_valence_edge_in_hse06_ev": {"mean": 5.59, "sites": 1}, "below_conduction_edge_in_hse06_ev": {"mean": 0.0, "sites": 1}, "above_valence_edge_by_site_in_hse06_ev": [5.59, null, null, null, null, null], "notes_on_hse06": ["At 1 of the 6 sites it lies within the conduction band.", "At 5 of the 6 sites there is no value, as a carrier lay away from the defect, the orbital nearest the gap wasn't the defect's, the changed state wasn't found on it, or a calculation failed. The mean leaves such sites out."]}, {"from_charge": "−1", "to_charge": "0", "above_valence_edge_in_hse06_ev": {"mean": 3.75, "standard_deviation": 0.2, "sites": 6}, "below_conduction_edge_in_hse06_ev": {"mean": 1.73, "standard_deviation": 0.25, "sites": 6}, "above_valence_edge_by_site_in_hse06_ev": [3.54, 3.9, 3.96, 3.93, 3.58, 3.59]}], "u_by_charge_in_hse06_ev": {"0": {"mean": 1.13, "standard_deviation": 0.2, "sites": 6}}, "states_in_hse06": [{"charge": "+1", "sites_where_it_is_the_lowest_of_the_charges_tried_somewhere_in_the_gap": 6, "sites_by_unpaired_electrons": {"0": 6}, "bonds_of_the_added_Ti": {"O": {"mean_number": 5.8, "mean_length_angstrom": 1.99}}, "formation_energy_in_r2scan_ev": {"mean": -1.39, "standard_deviation": 0.27, "sites": 6}}, {"charge": "0", "sites_by_where_its_carriers_lie": {"on or beside the defect": 6}, "sites_where_it_is_the_lowest_of_the_charges_tried_somewhere_in_the_gap": 6, "sites_by_unpaired_electrons": {"1": 6}, "sites_by_element_with_most_spin": {"Ti": 6}, "spin_on_the_added_Ti_where_the_state_has_unpaired_electrons": {"mean": 0.85, "standard_deviation": 0.03, "sites": 6}, "bonds_of_the_added_Ti": {"O": {"mean_number": 6.0, "mean_length_angstrom": 2.1}}, "formation_energy_in_r2scan_ev": {"mean": 1.77, "standard_deviation": 0.27, "sites": 6}}, {"charge": "−1", "sites_by_where_its_carriers_lie": {"on or beside the defect": 6}, "sites_where_it_is_the_lowest_of_the_charges_tried_somewhere_in_the_gap": 6, "sites_by_unpaired_electrons": {"2": 6}, "sites_by_element_with_most_spin": {"Ti": 6}, "spin_on_the_added_Ti_where_the_state_has_unpaired_electrons": {"mean": 1.49, "standard_deviation": 0.09, "sites": 6}, "bonds_of_the_added_Ti": {"O": {"mean_number": 5.8, "mean_length_angstrom": 2.18}}, "formation_energy_in_r2scan_ev": {"mean": 5.78, "standard_deviation": 0.33, "sites": 6}}], "film": {"cells": 6, "atoms_in_a_cell": {"O": 63, "Sc": 42}, "atoms_of_all_its_cells_by_number_of_bonds_in_r2scan": {"O": {"3": 54, "4": 289, "5": 35}, "Sc": {"5": 50, "6": 171, "7": 31}}, "density_in_r2scan_rvv10_g_per_cm3": 3.82, "static_dielectric_constant_in_r2scan": 20.23, "electronic_dielectric_constant_in_r2scan": 4.37, "gap_in_hse06_ev": 5.48, "gap_in_r2scan_ev": 4.2, "cells_found_to_trap_one_hole_stably_with_nothing_added_in_hse06": "6 of 6", "level_of_that_hole_above_valence_edge_in_hse06_ev": {"mean": 0.9, "standard_deviation": 0.07, "sites": 6}, "cells_found_to_trap_one_electron_stably_with_nothing_added_in_hse06": "6 of 6", "level_of_that_electron_above_valence_edge_in_hse06_ev": {"mean": 4.99, "standard_deviation": 0.14, "sites": 6}}, "run_times": ["a batch of r²SCAN relaxations in our DFT code, 63 runs (105 atoms): 13 to 577 s each on 16 vCPUs (AMD EPYC).", "a batch of HSE06 relaxations in our DFT code, 34 runs (105 atoms): 29 to 433 s each on 16 vCPUs (AMD EPYC).", "a batch of HSE06 single points in our DFT code, 6 runs (105 atoms): 196 to 360 s each on 16 vCPUs (AMD EPYC)."]}